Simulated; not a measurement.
{"formula": "Na2Ce2NpS6", "space_group": "C2/m", "property": "refractive index and optical absorption", "method": {"name": "r²SCAN+rVV10 by independent particles, moved to HSE06's gap, without excitons, local fields, phonons or spin–orbit coupling", "program": "dft", "known_error": "We have no test on magnets, and in our tests on 54 other crystals with direct gaps over 1.2 eV, it missed the refractive index measured below the gap by 3% on average."}, "notes": ["Spin–orbit coupling, which is left out, splits a partly filled f shell, and may change the gap and this spectrum markedly.", "The onsets share the error of HSE06's gap. We have no test on such magnets, and in our tests on four magnetic dioxides of actinides HSE06 missed the measured gap by 0.3 eV on average.", "Coordinates of k are in the reciprocal axes of the conventional cell.", "The remaining notes are on the crystal's structure and ground state.", "r²SCAN leaves the 4f electron of trivalent Ce at the Fermi level, which can make an insulator a metal. A partly filled 4f shell has several states in r²SCAN, and a calculation can end in one that is up to 0.1 eV per atom above the lowest.", "A partly filled 5f shell has several states in r²SCAN, and a calculation can end in one that is up to 0.1 eV per atom above the lowest, with another gap and another ranking of the magnetic orders.", "The ground state's moments on neptunium are the spins alone, without the orbital moments that spin–orbit coupling brings. The real moments on neptunium, and their order, may be quite different, or they may vanish.", "r²SCAN puts the filled 5f levels of neptunium too high and the empty ones too low, so the real gap may be much wider than r²SCAN's.", "The ground state's two gaps alone don't show whether spin–orbit coupling has inverted the bands.", "r²SCAN+rVV10 can choose the wrong magnetic order, or give one to a crystal that really has none."], "caution": "The crystal's structure or ground state is in some doubt; see the notes after the results.", "values": {"refractive_index_at_long_wavelengths": 2.23, "electronic_permittivity": 4.98, "refractive_index_at_589_nm": 2.64, "refractive_index_at_589_nm_by_polarisation": {"perpendicular to the ab plane": 2.1, "along a": 2.86, "along b": 2.88}, "birefringence_at_long_wavelengths": 0.318, "birefringence_at_589_nm": 0.782, "abbe_number": null, "onset_of_direct_absorption_at_1_per_μm_eV": 2.3, "onset_above_band_gap_eV": 0.04, "onset_of_direct_absorption_at_10_per_μm_eV": 2.3, "direct_absorption_at_589_nm_per_μm": 0, "efficiency_of_an_ideal_solar_cell_0.5_μm_thick_by_direct_absorption_percent": 12.5}, "structure": {"cell": {"a": 7.173, "b": 12.292, "c": 6.889, "beta": 110.09}, "sites": [["Na", "4g", 0, 0.1693, 0], ["Ce", "4h", 0, 0.3354, 0.5], ["Np", "2c", 0, 0, 0.5], ["S", "4i", 0.2374, 0, 0.2705], ["S", "8j", 0.2338, 0.1632, 0.7281]], "relaxed_in": "r²SCAN+rVV10", "starting_structure": "a calculated one from the Alexandria database"}, "ground_state": {"method": "r²SCAN+rVV10", "program": "dft", "energy_above_hull_meV_per_atom": 63, "magnetic_order": "ferromagnetic", "kind_of_order_is_decided_in_this_method": false}, "notes_on_the_results": {"notes": ["Every transition is moved up by 2.14 eV, which makes the least direct gap 2.30 eV, as in HSE06. The band gap in HSE06 is 2.26 eV, and without phonons nothing is absorbed between the two.", "The transition across r²SCAN+rVV10's least direct gap, at the zone-boundary point k = (0, 0, 0.5), is weak: its Kane energy 2|p|²/m is 0.01 eV, as a mean over polarisations. That is summed over the 2 transitions within about 0.03 eV of the lowest. No transition at that point up to 3.0 eV higher has a mean Kane energy of 1 eV. But absorption is strong just above that gap, so the transition across the least direct gap doesn't describe the edge.", "The polarisations' onsets lie close together: their spread, from where one reaches 1 per μm to where all do, is 0.01 eV.", "Up to 9 eV, the mean ε₂, smoothed by 0.1 eV, has peaks of 5.2 at 2.4 eV, 0.41 at 3.7 eV and 6.2 at 6.3 eV.", "The mean index doesn't rise from 656 nm to 486, where it is 2.45 and 1.69, so it has no Abbe number.", "Sunlight (AM1.5G) offers 9.7 mA/cm² above the band gap of 2.26 eV, of which a film 500 nm thick on a mirror, with no reflection at its front, absorbs 6.9. With only the radiative loss of a perfect absorber with that gap, a film's efficiency would be 12.5%. That is as uncertain as the absorption near the edge.", "The shift exceeds the gap that it corrects, so the strength of the absorption near the edge is uncertain. Where that absorption is strong, the index is uncertain too, even at long wavelengths. In a magnet one shift for all transitions is crude, and those within an ion's own shell, which colour many such crystals, are missing. With Np, spin–orbit coupling could lower the edge by anything from almost nothing to about 1.2 eV, and no value from this spectrum is corrected for that. If p, d or f levels of Np form a band edge, spin–orbit coupling mixes them, which can brighten a weak or forbidden transition, though not one that parity forbids. r²SCAN+rVV10 misplaces the f levels of Ce and Np, so the transitions from or to them are unreliable.", "The remaining notes are on the crystal's structure and ground state.", "The magnetic order is undecided, since the lowest states are too close to rank with confidence."]}, "run_times": {"this_property": ["HSE06 single point with band energies, 2 runs (11 atoms, 3×3×3 k-mesh, bands at 9 k-points, spin-polarised): 4.9 to 5.0 min each on 16 vCPUs.", "PBEsol+U single point, 2 runs (11 atoms, 12 k-points, spin-polarised): 18 s to 2.2 min each on 4 vCPUs (Intel Xeon).", "PBEsol+U search for the lowest filling of the orbitals (11 atoms, 12 k-points, spin-polarised, light settings): 2.2 min on 4 vCPUs (Intel Xeon).", "r²SCAN+rVV10 single point with independent-particle optics, 2 runs (11 atoms, 162 k-points, spin-polarised): 58 s (1 k-point for the optics, 51 empty bands) and 16 min (88 empty bands, k·p interpolation between the k-points) on 16 vCPUs.", "Together these used 7.3 vCPU-hours."]}}